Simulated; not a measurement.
{"formula": "La2Mg4FeCu", "space_group": "Amm2", "property": "Bader charges", "method": {"name": "r²SCAN, with Bader's analysis of the density", "program": "our DFT code", "known_error": "In our tests on over 100 crystals, our DFT code's and VASP's mean charges of an element differed by 0.01 e in the median, and by about 0.3 e at most, in perchlorates, where our DFT code's match a calculation with all the electrons."}, "notes": ["Sites are numbered by element in the order of the structure's list, and are given only where an element's atoms differ by 0.05 e or more.", "A Bader charge is not an oxidation state: in a salt it's usually smaller, and in an alloy it also counts how the atoms share the space.", "Our own script averages the atoms' charges, and gives any maximum of the density on a bond between two like atoms of a non-metal or metalloid to those atoms.", "Electrons between the atoms, as in an electride, count as an atom's unless the density has a maximum there.", "The remaining notes are on the crystal's structure and ground state.", "r²SCAN puts the magnetic metals Cr, Fe and Co too low in energy beside many of their compounds, so one that has been made can seem unstable, most of all where that element is among its competing phases.", "r²SCAN can give a metal moments that are too large, or that the real one lacks, and can choose the wrong order."], "values": {"mean_charges_e": {"La": 0.98, "Mg": 0.9, "Fe": -2.98, "Cu": -2.59}, "charges_of_unlike_sites_e": {"La1": 0.92, "La2": 1.04, "Mg1": 1.02, "Mg2": 0.78}, "mean_basin_volumes_Å3": {"La": 28.0, "Mg": 13.3, "Fe": 41.9, "Cu": 37.0}}, "structure": {"cell": {"a": 8.32, "b": 4.419, "c": 10.233}, "sites": [["La", "2a", 0, 0, 0], ["La", "2b", 0.5, 0, 0.1082], ["Mg", "4c", 0.1965, 0, 0.7079], ["Mg", "4c", 0.3043, 0, 0.3983], ["Fe", "2a", 0, 0, 0.2709], ["Cu", "2b", 0.5, 0, 0.8199]], "relaxed_in": "r²SCAN", "starting_structure": "a calculated one from the Open Quantum Materials Database"}, "ground_state": {"method": "r²SCAN", "program": "our DFT code", "energy_above_hull_meV_per_atom": 108, "magnetic_order": "ferromagnetic"}, "run_times": {"this_property": ["Our DFT code, r²SCAN single point with Bader charges (8 atoms, 576 k-points, spin-polarised): 61 s on 16 vCPUs (AMD EPYC)."]}}